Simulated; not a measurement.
{"title": "HCl splitting its H–Cl bond, from starts over Ti and O, on bare anatase TiO₂(001)", "sort": "an etchant's dissociation", "process": "chemical etching, by neutral molecules or atoms in a vacuum, with no ions, light or solvent", "equation": "the surface + HCl(g) → Cl (on 1 Ti) + H (on 1 O), with the surface's Ti91–O100 parted", "notation": "A star marks an atom that is bound to the rest of the solid, a dot a dangling bond, and (g) one molecule or atom in the gas.", "surface": "bare anatase TiO₂(001).", "molecules": ["HCl, hydrogen chloride"], "series": [{"series": "A molecule parts over two of the surface's atoms (the proton's relay: none; the surface: bare anatase TiO₂(001); the atoms to which its halves are drawn: Ti and O)", "what_changes": "the etchant", "here": "HCl"}, {"series": "A molecule parts over two of the surface's atoms (the etchant: HCl; the proton's relay: none; the atoms to which its halves are drawn: a cation and O)", "what_changes": "the surface and its site", "here": "bare anatase TiO₂(001); Ti and O"}, {"series": "A molecule parts over two of the surface's atoms (the etchant: HCl; the proton's relay: none; the surface: bare anatase TiO₂(001); the atoms to which its halves are drawn: Ti and O; the earlier steps' gas: HCl)", "what_changes": "the number of earlier steps on that atom", "here": "0"}], "method": {"slab": "The slab was cut from the bulk crystal, with 4 trilayers, of which the lowest 2 are held. Its back is bare and relaxed. For this record DFT relaxed all but the 54 held atoms of the slab's 108 (Ti₃₆O₇₂), in a periodic cell of 11.33 by 11.33 Å at 90° (1.28 nm²) that is 25 Å high.", "dft": "Plane-wave PAW DFT in our DFT code, with a cutoff of 540 eV (around which the plane waves fade out), a 2×2 mesh of k-points shifted from Γ by 0.5 and 0.5 of a step, Gaussian smearing of 0.01 eV and a dipole correction. Each gas is one molecule in a box, at the same cutoff. Structures were converged on r²SCAN+rVV10's own forces, to 0.03 eV/Å unless a doubt says otherwise, by our optimiser, in which a learned potential only chooses the next point. Each energy is then a single point with a search for lower electronic states, magnetic ones included. The values in HSE06-D3(BJ), rev-vdW-DF2, RPBE and ωB97M-V are such single points on r²SCAN+rVV10's structures, and not those methods' own minima or saddles. RPBE has no dispersion term, so can put a state that dispersion binds, as it does a large adsorbed molecule, far too high. VASP 6.6.1 repeated r²SCAN+rVV10's single points, with its own PAW datasets and a cutoff of 600 eV.", "search": "Paths were searched with the potential PET-MAD (PET-MAD-S 1.6, learned from r²SCAN without spin), with D3(BJ) added. From 2 choices of reacting atoms it relaxed 80 poses with the bonds half made, tried to climb from 16 of them to saddles, and drove the bonds from 10 other starts, and found 10 paths, repeats included. One of the lowest paths was then tried in DFT. A lower path, or another reaction altogether, may exist. Any barrier between the gas and the path's start wasn't searched for in DFT. Beside those counts, a second search from 40 new starts, with another learned potential, offered DFT one further path.", "zero_point_terms": "They are harmonic, from the vibrations of 9 atoms at and around the reacting bonds, with all the others held."}, "known_errors": ["This sort of step hasn't been checked against measurements. Where 17 saddles from the same search were set against experiments, mostly for small molecules on silicon and metals, r²SCAN+rVV10's energy from the gas was off by 0.38 eV on average (70% of their mean size), and too low in 16.", "In a random 44 steps with a whole barrier, a harder search from another seed moved that by a mean 0.04 eV (3%), and lowered no highest saddle by over 0.05 eV, but in two it found only a barrier 0.3 or 0.5 eV (5 or 48%) higher. Of eight with a partial or stray path, it lowered one by 1.05 eV (75% of those barriers' mean). Of 11 with no barrier, it gave a saddle in one. ", "Energies are electronic ones, extrapolated to no smearing, with no zero-point, thermal or entropy terms and no spin–orbit coupling. They hold for this slab and coverage, and the slab's size wasn't varied for this case."], "doubts": ["This slab is the plain cut, which leaves out any reconstruction of the real clean face. An adsorbate can open its strained Ti–O–Ti bridges."], "reacting_bonds": {"mechanism_searched": "The molecule's Cl is drawn towards Ti, but may end elsewhere. Its H is drawn towards O, but may end elsewhere.", "site_and_mechanism": "over two bonded atoms", "bonds_to_break": ["Cl109–H110"], "pairs_that_the_search_drew_together": ["Ti91–Cl109", "O100–H110"]}, "outcome": "No barrier was found along this path. DFT followed it downhill to the reacted state. It starts 0.18 eV below the reactants apart, with the gas's nearest atom 2.4 Å from one of the surface's.", "values": [{"quantity": "barrier from the path's start to its end", "definition": "No saddle was found, in r²SCAN+rVV10. The other methods didn't test that.", "eV": {"r²SCAN+rVV10": 0.0}}, {"quantity": "reaction energy", "definition": "The energy of the path's end less that of the reactants apart. It's negative where the step releases energy. The product is the minimum in which this path ends, and may not be the lowest.", "eV": {"r²SCAN+rVV10": -2.24, "HSE06-D3(BJ)": -2.41, "rev-vdW-DF2": -1.98, "RPBE": -1.65, "ωB97M-V": -2.15, "r²SCAN+rVV10 in VASP": -2.23}, "agreement": "The slab's 4 methods with dispersion agree on the sign, and span 0.43 eV, or 19% of r²SCAN+rVV10's value. RPBE, without dispersion, has the same sign as r²SCAN+rVV10.", "zero_point_term_to_add_eV": {"r²SCAN+rVV10": 0.13}}, {"quantity": "reaction energy to the lowest product found", "definition": "The energy of the same bond's splitting, to the lowest product of a separate search over sites and conformers, which a learned potential proposed and DFT relaxed. No path to that product was calculated. This case's series take this value. Its route or site: over two bonded atoms. In it Ti91 is bonded to O100, O88, O82, O73 and Cl109; O101 is bonded to H110 and Ti92; Cl109 is bonded to Ti91; H110 is bonded to O101. The lowest product also has Ti91–O101 parted, which its energy includes.", "eV": {"r²SCAN+rVV10": -2.29, "HSE06-D3(BJ)": -2.47, "rev-vdW-DF2": -2.04, "RPBE": -1.72, "ωB97M-V": -2.22, "r²SCAN+rVV10 in VASP": -2.28}, "agreement": "The slab's 4 methods with dispersion agree on the sign, and span 0.43 eV, or 19% of r²SCAN+rVV10's value. RPBE, without dispersion, has the same sign as r²SCAN+rVV10."}], "states": {"about": "All of these are r²SCAN+rVV10's, unless a key names another method. An atom's number is its place in the cell, and a bonded neighbour is any atom within about 1.3 times the sum of the covalent radii, which at a saddle can be a mere contact. Energies count from the surface before the step, with any arriving gas far away. Stiff vibrations are the harmonic ones above 1300 cm⁻¹, of the atoms around the reacting bonds alone. A slab's gap and edges are those of the whole thin slab at its k-points, surface states and underside included, so they aren't the material's own. Those points omit Γ, so they can overstate even the slab's gap, and serve only to compare states. Where a molecule has no bound empty level, its LUMO is a state of its box. The dipole is the whole cell's, and is positive where its positive end is on top.", "in_order": [{"state": "the surface before the step", "is": "a minimum", "bonded_neighbours_Å": {"Ti91": "O100 1.74, O73 1.92, O88 1.94, O82 1.94, O101 2.19", "O100": "Ti91 1.74, Ti93 2.19"}, "bader_charges_e": {"Ti91": 2.29, "O100": -1.1}, "gap_eV": {"r²SCAN+rVV10": 2.63, "HSE06-D3(BJ)": 3.79}, "band_edges_from_the_vacuum_eV": {"r²SCAN+rVV10": {"highest_filled": -6.86, "lowest_empty": -4.22}, "HSE06-D3(BJ)": {"highest_filled": -7.54, "lowest_empty": -3.76}}, "dipole_e_Å": -0.01}, {"state": "the arriving gas", "is": "a molecule of HCl", "lengths_Å": {"Cl109–H110": 1.28}, "stiff_vibrations_per_cm": [2974], "bonded_neighbours_Å": {"Cl109": "H110 1.28", "H110": "Cl109 1.28"}, "bader_charges_e": {"Cl109": -0.29, "H110": 0.29}, "homo_lumo_gap_eV": {"r²SCAN+rVV10": 7.77, "HSE06-D3(BJ)": 8.29}}, {"state": "the path's start", "is": "no minimum, but the point from which DFT's free relaxation began, as the potential's search placed it", "energy_eV": -0.18, "lengths_Å": {"Cl109–H110": 1.28, "Ti91–Cl109": 4.25, "O100–H110": 2.45}}, {"state": "the path's end", "is": "a minimum", "energy_eV": -2.24, "lengths_Å": {"Cl109–H110": 2.01, "Ti91–Cl109": 2.28, "O100–H110": 0.98}, "stiff_vibrations_per_cm": [3474], "bonded_neighbours_Å": {"Ti91": "O101 1.75, O82 1.92, O88 1.92, O73 2.04, Cl109 2.28", "O100": "H110 0.98, Ti93 1.76", "Cl109": "Ti91 2.28", "H110": "O100 0.98"}, "bader_charges_e": {"Ti91": 2.26, "O100": -1.14, "Cl109": -0.6, "H110": 0.62, "sum over the atoms from the gas": 0.02}, "gap_eV": {"r²SCAN+rVV10": 2.62, "HSE06-D3(BJ)": 3.77}, "dipole_e_Å": -0.37, "other_bonds_since_the_reactants": "Ti91–O100 parted"}]}, "structures": {"about": "Positions in Å of the reacting groups and the atoms that hold them, with the vacuum along +z. The minima and saddles are r²SCAN+rVV10's. The slab is periodic in its plane, so two bonded atoms may be printed a cell apart.", "the path's start": "O73 11.32 1.74 11.68; O82 13.21 2.03 13.23; O88 9.44 2.02 13.23; Ti91 11.32 1.81 13.60; Ti93 11.32 -1.98 13.60; O100 11.34 0.16 14.20; O101 11.32 3.91 14.14; Cl109 10.03 0.40 17.40; H110 11.03 0.17 16.63", "the path's end": "O73 11.33 1.94 11.70; O82 13.16 1.95 13.28; O88 9.49 1.95 13.28; Ti91 11.33 2.33 13.70; Ti93 11.32 -2.25 13.75; O100 11.32 -1.42 15.30; O101 11.33 4.01 14.16; Cl109 11.32 1.52 15.83; H110 11.32 -0.48 15.59"}, "run_times": ["search for the step's paths with the learned potential PET-MAD and D3(BJ) (110 atoms): 1,107 s on 16 vCPUs (AMD EPYC).", "starts for a second search with the learned potential PET-MAD and D3(BJ) (110 atoms): 529 s on 8 vCPUs (AMD EPYC).", "searches for saddles and their ends with a learned potential, and not DFT (110 atoms): 30 s on one shared H100.", "single points on a second search's paths with the learned potential PET-MAD and D3(BJ) (110 atoms): 74 s on 4 vCPUs (AMD EPYC).", "r²SCAN+rVV10 relaxation in our DFT code, with the learned potential PET-MAD choosing the steps, 3 runs (108 to 110 atoms): 98 to 188 s each on 16 vCPUs (AMD EPYC, Intel Xeon).", "r²SCAN+rVV10 single point in our DFT code, with a search for lower electronic states, 5 runs (108 to 110 atoms): 146 to 235 s each on 16 vCPUs (AMD EPYC).", "r²SCAN+rVV10 relaxation of a molecule in our DFT code, with the learned potential PET-MAD choosing the steps (2 atoms): 11 s on 8 vCPUs (AMD EPYC).", "r²SCAN+rVV10 single point of a molecule in our DFT code, with a search for lower electronic states (2 atoms): 15 s on 8 vCPUs (AMD EPYC).", "r²SCAN+rVV10 search for saddles and their ends in our DFT code, with the learned potential PET-MAD choosing the steps (110 atoms): 1,252 s on 16 vCPUs (Intel Xeon).", "search for the lowest product with the learned potential PET-MAD and D3(BJ) (110 atoms): 469 s on 16 vCPUs (AMD EPYC).", "rev-vdW-DF2 single point in our DFT code, with a search for lower electronic states, 3 runs (108 to 110 atoms): 108 to 179 s each on 16 vCPUs (AMD EPYC, Intel Xeon).", "RPBE single point in our DFT code, with a search for lower electronic states, 3 runs (108 to 110 atoms): 125 to 175 s each on 16 vCPUs (Intel Xeon, Intel Xeon 6975P-C).", "HSE06-D3(BJ) single point in our DFT code, with a search for lower electronic states, 2 runs (110 atoms): 32 to 35 s each on one H100.", "a run of our DFT code that needed more memory (110 atoms): 3,645 s on 16 vCPUs (Intel Xeon).", "ωB97M-V single point in our DFT code, with a search for lower electronic states, 3 runs (108 to 110 atoms): 75 to 96 s each on one H100.", "rev-vdW-DF2 single point of a molecule in our DFT code, with a search for lower electronic states (2 atoms): 12 s on 8 vCPUs (AMD EPYC).", "RPBE single point of a molecule in our DFT code, with a search for lower electronic states (2 atoms): 6 s on 8 vCPUs (AMD EPYC).", "HSE06-D3(BJ) single point of a molecule in our DFT code, with a search for lower electronic states (2 atoms): 14 s on 8 vCPUs (AMD EPYC).", "ωB97M-V single point of a molecule in our DFT code, with a search for lower electronic states (2 atoms): 33 s on 8 vCPUs (AMD EPYC).", "HSE06-D3(BJ) single point in our DFT code, with a search for lower electronic states (108 atoms): 1,900 s on 16 vCPUs (Intel Xeon).", "r²SCAN+rVV10 force constants by finite differences in our DFT code, 2 runs (108 to 110 atoms): 1,380 to 1,392 s each on 16 vCPUs (Intel Xeon, Intel Xeon 6975P-C).", "r²SCAN+rVV10 force constants by finite differences in our DFT code (2 atoms): 27 s on 8 vCPUs (AMD EPYC)."]}